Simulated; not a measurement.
{"formula": "Gd2YPt2CuIn3", "space_group": "Amm2", "property": "plasma frequency and Fermi velocity", "method": {"name": "r²SCAN", "program": "The DFT code and BoltzTraP2 26.3.1", "known_error": "In our tests on 28 metals, its plasma frequencies missed the measured ones by 13% in the median and were mostly too high, most of all in the magnets Fe and FeSn, at 1.7 and 2.6 times the measured."}, "notes": ["BoltzTraP2 interpolated the bands from 12934 irreducible k-points. The sums over the Fermi surface are at 300 K, without spin–orbit coupling. The plasma frequency is Drude's, unscreened. All electrons are taken to have one mean free path λ, which isn't calculated. Correlations that make electrons heavier are left out.", "These are the figures of the magnetic order that is given, and can change much with that order.", "The remaining notes are on the crystal's structure and ground state.", "r²SCAN can choose the wrong magnetic order in a metal."], "values": {"plasma_frequency_eV": 3.18, "rms_fermi_velocity_1e5_m_per_s": 3.76, "resistivity_times_mean_free_path_1e-16_ohm_m2": 21.3, "lowest_plasma_frequency_eV": 2.48, "highest_plasma_frequency_eV": 4.11, "resistivity_times_mean_free_path_along_best_axis_1e-16_ohm_m2": 15.1, "resistivity_times_mean_free_path_along_worst_axis_1e-16_ohm_m2": 29.1}, "structure": {"cell": {"a": 3.832, "b": 13.267, "c": 7.639}, "sites": [["Gd", "4d", 0, 0.2072, 0], ["Y", "2a", 0, 0, 0.3796], ["Pt", "4e", 0.5, 0.1664, 0.2928], ["Cu", "2a", 0, 0, 0.7926], ["In", "2b", 0.5, 0, 0.0425], ["In", "4e", 0.5, 0.1242, 0.6681]], "relaxed_in": "r²SCAN", "starting_structure": "a calculated one from the Open Quantum Materials Database"}, "ground_state": {"method": "r²SCAN", "program": "dft", "energy_above_hull_meV_per_atom": 0, "magnetic_order": "antiferromagnetic"}, "notes_on_the_results": {"notes": ["The plasma frequency is 4.11 eV along a, 2.68 along b and 2.48 along c, with a root mean square of 3.18. On their own k-mesh, these sums have 0.59 states per eV and atom at the Fermi level.", "The resistivity times λ is 15.1 × 10⁻¹⁶ Ω m² along a, 24.8 along b and 29.1 along c, with a harmonic mean of 21.3."]}, "run_times": {"this_property": ["r²SCAN single point with band energies, 55 runs (18 atoms, 336 k-points, spin-polarised): from 2.4 min (bands at 102 k-points) to 10 min (bands at 446 k-points) on 16 vCPUs, summing to 6.5 h.", "BoltzTraP2, band interpolation and Boltzmann transport, 5 runs (18 atoms, 14 bands): from 4 s (40 irreducible k-points) to 27 s (1,634 irreducible k-points) on 4 vCPUs (AMD EPYC), summing to 48 s.", "BoltzTraP2, band interpolation and Boltzmann transport, 2 runs (18 atoms, 14 bands): 82 s (4,752 irreducible k-points) and 15 min (12,934 irreducible k-points) on 32 vCPUs.", "Together these used 113 vCPU-hours."]}}